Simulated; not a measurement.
{"formula": "CoS2", "space_group": "Pa-3", "property": "relaxed structure and ground state", "method": {"name": "r²SCAN", "program": "dft", "in_general": "The crystal is relaxed with density functional theory in a plane-wave PAW code, using r²SCAN, a meta-GGA functional, with spin. DFT starts from a learned potential's guess (PET-MAD or PET-OMat) where that lies near the starting structure, and from the starting structure too where the guess goes far. A few collinear magnetic orders are tried wherever a moment survives, and the relaxation keeps the starting symmetry unless such an order lowers it. All this is at 0 K, for perfectly ordered crystals, without zero-point energy, spin–orbit coupling, a Hubbard U or long-range dispersion forces.", "caveats": ["The ground state's runs didn't search the filling of the open d or f shell, so a state of lower energy, perhaps with a gap, may have been missed."]}, "caution": "Some of these results are doubtful; see the notes after them.", "structure": {"cell": {"a": 5.527}, "sites": [["Co", "4a", 0, 0, 0], ["S", "8c", 0.3904, 0.3904, 0.3904]], "relaxed_in": "r²SCAN", "starting_structure": "a measured one from the Crystallography Open Database", "before_relaxation": {"space_group": "Pa-3", "cell": {"a": 5.538}, "sites": [["Co", "4a", 0, 0, 0], ["S", "8c", 0.3899, 0.3899, 0.3899]]}}, "values": {"volume_Å3_per_atom": 14.07, "density_g_per_cm3": 4.84, "formation_energy_eV_per_atom": -0.46, "cohesive_energy_eV_per_atom": 4.01, "band_gap_eV": 0.0, "magnetic_order": "ferromagnetic", "net_spin_moment_μB_per_formula_unit": 1.0, "largest_atomic_spin_moment_μB": 1.05}, "measured": ["Measured at an unlisted temperature: a = 5.538 Å (Nowack et al., Acta Crystallographica B, 1991; COD 9007682). The relaxed volume is 0.6% smaller. In the measured cell, the relaxed fractional coordinates put every atom within 0.01 Å of its measured place."], "notes_on_the_results": {"notes": ["Relaxed CoS₂: space group Pa-3, 12 atoms in the primitive cell, 14.07 Å³ per atom, 4.84 g/cm³", "Neighbours: Co has 6 S at 2.32 Å [CoS₆ octahedron, angles 86 to 94°]. S has 1 S at 2.10 Å and 3 Co at 2.32 Å. The shortest Co–Co distance is 3.91 Å.", "Formation energy: −0.460 eV per atom, from ferromagnetic fcc Co (space group Fm-3m, lower in r²SCAN than its usual form) and orthorhombic S₈ (space group Fddd).", "Cohesive energy: 4.01 eV per atom, from free atoms. The elements' own are Co 4.73, S 2.95. The calculated values leave out spin–orbit coupling, which lowers the cohesive energy of this crystal by 0.05 eV per atom, to 3.96. That estimate has only the changes in the elements' own cohesive energies.", "Magnetism: ferromagnetic, with a net moment of 1.00 μB per formula unit (μ₀M = 0.276 T). The moments within atomic spheres, whose radii are about 0.4 of each atom's shortest bond and so grow with it, are Co 1.05 μB.", "This is the lowest state found from 13 collinear starts. On the structure relaxed from parallel spins, rougher runs with fewer k-points give the states these energies in meV per Co, by the share of Co–Co pairs that are opposed: parallel, 0; 1/3 at 3.91 Å and 1/3 at 5.53 Å, +56; 1/4 at 3.91 Å and half at 5.53 Å, +57; 2/3 at 3.91 Å and none at 5.53 Å, +85. With each relaxed and with the full k-points, the best other state of short period lies 68 meV per Co higher. An order that turns over less often, as with two layers up and two down, or unevenly, as with one spin in four, lies closer to parallel spins, at +48 meV per Co with the full k-points, but isn't counted as the best other state. At least one more order whose period is longer than the shortest in its direction lies closer too, and isn't counted either. The list leaves out further states, from +94 up.", "The Co ions lie on a symmetry axis with their d level partly filled, and no run started from a Jahn–Teller distortion that alternates from ion to ion. So r²SCAN could have missed a gap that needs such a distortion, or an order of the orbitals or charges.", "Band gap (r²SCAN): none, so it is a metal. The density of states at the Fermi level, averaged over about 0.1 eV, is 0.32 per eV per atom. Its spin polarisation is 100%, in favour of the majority spin. It is a half-metal: the minority spin has a gap of 1.88 eV, with the Fermi level 1.22 eV above the gap's lower edge."]}, "run_times": {"this_calculation": ["r²SCAN single point, 6 runs (12 atoms): from 8 s (250 k-points, light settings) to 37 s (250 k-points, spin-polarised, light settings) on 4 vCPUs (Intel Xeon), summing to 2.5 min.", "r²SCAN single point, 14 runs (spin-polarised): from 12 s (24 atoms, 5×5×5 k-mesh, light settings) to 94 s (24 atoms, 294 k-points) on 16 vCPUs, summing to 6.3 min.", "r²SCAN relaxation, 4 runs (spin-polarised): from 33 s (12 atoms, 250 k-points, 6 steps) to 6.7 min (24 atoms, 144 k-points, 7 steps) on 16 vCPUs (AMD EPYC), summing to 12 min.", "r²SCAN single point with band energies, 2 runs (12 atoms, 9×9×9 k-mesh, spin-polarised): 10 s (bands at 18 k-points) and 28 s (bands at 98 k-points) on 16 vCPUs (AMD EPYC).", "Together these used 5.2 vCPU-hours."]}}